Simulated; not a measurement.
{"formula": "TiCuGe", "space_group": "Pnma", "property": "orbital make-up of the electronic states", "method": {"name": "r²SCAN, with Löwdin's projections of the states", "program": "our DFT code", "known_error": "In our tests on 61 crystals, our DFT code and VASP agreed within 0.05 eV on a centre and 1 point on a share nine times in ten, but another choice of orbitals often changes a share by 10 to 60% of itself, and typically moves a centre by 0.1 eV, or by 0.3 for an early metal's d and 0.7 for a metal's p."}, "notes": ["Our DFT code projects the states on free atoms' orbitals, made orthogonal by Löwdin's method, and our own script averages over energy, so counts and shares are approximate.", "A shell's centre is the mean energy of the middle 80% of its filled states, over all its element's atoms, and its marks are the means around their 10% and 90% points. Its count includes its share of the bonds, so a formally empty shell has one too.", "Energies are from the Fermi level, and states are counted down to −12 eV, or −17 for Ti 3d, Ge 4s and Ge 4p. A shell may have gaps between its marks, so its centre is a mean and needn't be a level. Weight in a distant band can pull a mark far out, and the centre too.", "Densities of states are of both spins, and are converged to about 5%, except beside narrow peaks and in dips. Those at the Fermi level are averaged over about 0.1 eV, so beside a steep edge they take in its tail.", "The rest of the states lies in shells that aren't named, such as most elements' outer s, or in no orbital, as between the atoms. Most metals' empty p shells aren't projected on, so their neighbours' counts and shares take in part of that weight.", "The remaining notes are on the crystal's structure and ground state.", "A real form can lie above another if it is made at high pressure or temperature. DFT can also misrank two forms, as r²SCAN puts rutile above anatase, and hcp Co above bcc."], "values": {"filled_shells": {"Ti 3d": {"electrons_per_atom": 3.0, "centre_eV": -1.79, "lower_mark_eV": -5.5, "upper_mark_eV": -0.2}, "Cu 3d": {"electrons_per_atom": 9.7, "centre_eV": -3.91, "lower_mark_eV": -4.9, "upper_mark_eV": -2.6}, "Ge 4s": {"electrons_per_atom": 1.4, "centre_eV": -9.68, "lower_mark_eV": -11.1, "upper_mark_eV": -5.0}, "Ge 4p": {"electrons_per_atom": 3.5, "centre_eV": -3.67, "lower_mark_eV": -6.1, "upper_mark_eV": -1.3}}, "states_at_the_fermi_level_per_eV_per_atom": 0.59, "mean_states_per_eV_per_atom_in_ranges_from_the_fermi_level": {"−1.5 to 0 eV": 0.54, "−0.3 to 0 eV": 0.7, "0 to 0.3 eV": 0.54, "0 to 1.5 eV": 0.73}, "shares_at_the_fermi_level_percent": {"Ti 3d": 78, "Cu 3d": 7, "Ge 4p": 6, "the rest": 8}, "states_at_the_fermi_level_per_eV_per_atom_of_its_element": {"Ti 3d": 1.4, "Cu 3d": 0.13, "Ge 4s": 0.007, "Ge 4p": 0.11}}, "structure": {"cell": {"a": 6.263, "b": 3.799, "c": 7.246}, "sites": [["Ti", "4c", 0.0212, 0.25, 0.1847], ["Cu", "4c", 0.1526, 0.25, 0.5672], ["Ge", "4c", 0.2632, 0.25, 0.8832]], "relaxed_in": "r²SCAN", "starting_structure": "a calculated one from the Materials Project"}, "ground_state": {"method": "r²SCAN", "program": "our DFT code", "energy_above_hull_meV_per_atom": 22, "magnetic_order": "none"}, "notes_on_the_results": {"notes": ["Within 1.5 eV of the Fermi level the density of states, per eV and atom and averaged over about 0.1 eV, is highest (1.34) at +1.20 eV. Within 1.5 eV of the Fermi level it is lowest (0.27) at −0.55 eV.", "The remaining notes are on the crystal's structure and ground state.", "The crystal lies 22 meV per atom above another structure of this formula, one built by analogy with a form of HfCuGe, in space group I4/mmm."]}, "run_times": {"this_property": ["Our DFT code, r²SCAN single point with density of states (12 atoms, 270 k-points, 1,683-point k-mesh for the density of states): 27 s on 16 vCPUs (AMD EPYC)."]}}